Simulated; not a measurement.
{"formula": "TaRh2", "space_group": "Pnma", "property": "plasma frequency and Fermi velocity", "method": {"name": "r²SCAN", "program": "The DFT code and BoltzTraP2 26.3.1", "known_error": "In our tests on 28 metals, its plasma frequencies missed the measured ones by 13% in the median and were mostly too high, most of all in the magnets Fe and FeSn, at 1.7 and 2.6 times the measured."}, "notes": ["BoltzTraP2 interpolated the bands from 1326 irreducible k-points. The sums over the Fermi surface are at 300 K, without spin–orbit coupling. The plasma frequency is Drude's, unscreened. All electrons are taken to have one mean free path λ, which isn't calculated. Correlations that make electrons heavier are left out."], "caution": "The crystal's structure or ground state is in some doubt; see the notes after the results.", "values": {"plasma_frequency_eV": 2.68, "rms_fermi_velocity_1e5_m_per_s": 3.09, "resistivity_times_mean_free_path_1e-16_ohm_m2": 23.7, "lowest_plasma_frequency_eV": 2.47, "highest_plasma_frequency_eV": 2.96, "resistivity_times_mean_free_path_along_best_axis_1e-16_ohm_m2": 18.6, "resistivity_times_mean_free_path_along_worst_axis_1e-16_ohm_m2": 30.8}, "structure": {"cell": {"a": 5.376, "b": 4.199, "c": 8.035}, "sites": [["Ta", "4c", 0.1759, 0.25, 0.1078], ["Rh", "4c", 0.0593, 0.25, 0.7825], ["Rh", "4c", 0.1594, 0.25, 0.4346]], "relaxed_in": "r²SCAN", "starting_structure": "a calculated one from the Materials Project"}, "ground_state": {"method": "r²SCAN", "program": "dft", "energy_above_hull_meV_per_atom": 12, "magnetic_order": "none"}, "notes_on_the_results": {"notes": ["The plasma frequency is 2.96 eV along c, 2.57 along b and 2.47 along a, with a root mean square of 2.68.", "The resistivity times λ is 18.6 × 10⁻¹⁶ Ω m² along c, 24.8 along b and 30.8 along a, with a harmonic mean of 23.7.", "The remaining notes are on the crystal's structure and ground state.", "The crystal lies 12 meV per atom above another structure of this formula, one from our own calculations in space group I4_1/amd."]}, "run_times": {"this_property": ["r²SCAN single point with band energies, 8 runs (12 atoms, 240 k-points): from 8 s (bands at 84 k-points) to 52 s (bands at 663 k-points) on 16 vCPUs (AMD EPYC), summing to 4.1 min.", "BoltzTraP2, band interpolation and Boltzmann transport, 4 runs (12 atoms, 6 bands): from 4 s (84 irreducible k-points) to 11 s (1,326 irreducible k-points) on 4 vCPUs (AMD EPYC), summing to 24 s.", "Together these used 67 vCPU-minutes."]}}